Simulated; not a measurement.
{"material": "amorphous Ge₀.₆Zr₀.₄O₂ on GaN", "family": "amorphous insulators on GaN and silicon carbide", "design": {"channel": "GaN", "host": "Ge", "guest": "Zr", "share": 0.4, "nitrogen": 0}, "what": "one periodic stack of amorphous Ge₀.₆Zr₀.₄O₂ and GaN(0001), with two interfaces", "formula": "Ga120Zr15Ge23H18N120O85", "method": "Quenched from the melt with the learned potential PET-MAD, and partly relaxed in r²SCAN with the channel's inner planes held. The barriers use this stack's line-up, HSE06 edges for the channel, and dielectric-dependent PBE0 edges for the vibrating glass. The channel is two mirrored halves, whose backs are capped with hydrogen and face each other across a gap.", "check_against_measurements": {"summary": "Barriers for holes were compared with 18 photoemission values from three groups, mostly of simple oxides on GaN. A change of insulator within one group's values was 0.63 eV off, against 1.03 eV for predicting no change, but among the metal oxides alone it was hardly better than predicting no change. Barriers for electrons failed the same check (1.6 eV off, no better than no change), and oxynitrides, the interface's own dipole and the other properties are unchecked.", "properties": {"barrier for holes": {"bar": "missed, with an error in a change of 0.63 eV, where 0.5 was allowed and predicting no change gives 1.03", "least_change_taken_as_resolved": "0.65 eV"}}, "failed": {"barrier for electrons": "an error in a change of 1.63 eV, against a bar of 0.50 and 1.60 for predicting no change"}}, "known_limit": "Against 12 measured cases on GaN and SiC, ten of this method's conduction edges were within about 0.8 eV, as often high as low. MgO's was about 3 eV too low, and that of an oxide of Al and Ti 1.5 eV too high. So a change in the barrier for electrons between insulators was no better than predicting none.", "caveats": ["By our own rule, a cell is partly crystallised if its cations' strongest Bragg peak is over half a perfect crystal's. Glassy ones have 0.15 to 0.4 of it, and some lie between.", "The hybrid's gaps of these glasses can miss those of real films by about 2 eV either way. Silica's is 9.9 eV against a measured 8.9 (Afanas'ev and Stesmans, 2000), and MgO's barriers on GaN are 2.3 eV for holes and 0.1 for electrons, against a measured 1.2 and 2.8 (Supardan and colleagues, 2019)."], "quench_ps": 13.8, "partly_crystallised": false, "strongest_bragg_peak_of_the_cations": 0.203, "barriers_ev": {"electrons": 1.239, "holes": 1.941}, "r2scan_gap_at_one_k_point_ev": 2.125, "largest_force_left_ev_angstrom": 0.077, "structure_from_learned_potential": {"lattice_angstrom": [[9.567, 5.524, 0.0], [-9.567, 5.524, 0.0], [0.0, 0.0, 45.446]], "sites_fractional": [["Ga", 0.0012, 0.5013, 0.618], ["Ga", 0.1669, 0.8365, 0.6158], ["Ga", 0.9999, 0.0098, 0.6162], ["Ga", 0.1703, 0.3413, 0.6153], ["Ga", 0.3333, 0.6684, 0.6188], ["Ga", 0.3275, 0.166, 0.6168], ["Ga", 0.5, 0.5059, 0.6183], ["Ga", 0.6717, 0.8362, 0.6172], ["Ga", 0.4987, 0.0002, 0.6175], ["Ga", 0.6686, 0.3342, 0.6198], ["Ga", 0.8332, 0.6672, 0.6177], ["Ga", 0.8299, 0.1657, 0.618], ["N", 0.1662, 0.6689, 0.6032], ["N", 0.3349, 0.0033, 0.6028], ["N", 0.1667, 0.1717, 0.6016], ["N", 0.3365, 0.5074, 0.6025], ["N", 0.5027, 0.8354, 0.6043], ["N", 0.4993, 0.3348, 0.6057], ["N", 0.6683, 0.6685, 0.6025], ["N", 0.8328, 0.0031, 0.6023], ["N", 0.6642, 0.1675, 0.6034], ["N", 0.8337, 0.5, 0.604], ["N", 0.9993, 0.8389, 0.6042], ["N", 0.9973, 0.3323, 0.6036], ["Ga", 0.1667, 0.6664, 0.5605], ["Ga", 0.3342, 0.0008, 0.5601], ["Ga", 0.1667, 0.1672, 0.5595], ["Ga", 0.3345, 0.5017, 0.5602], ["Ga", 0.5005, 0.8334, 0.561], ["Ga", 0.5006, 0.3339, 0.5615], ["Ga", 0.6668, 0.6669, 0.5603], ["Ga", 0.8329, 0.0004, 0.56], ["Ga", 0.6664, 0.167, 0.5608], ["Ga", 0.8332, 0.4995, 0.561], ["Ga", 0.9993, 0.8339, 0.5606], ["Ga", 0.999, 0.3327, 0.5606], ["N", 0.0, 0.5, 0.5461], ["N", 0.1667, 0.8333, 0.5461], ["N", 0.0, 0.0, 0.5461], ["N", 0.1667, 0.3333, 0.5461], ["N", 0.3333, 0.6667, 0.5461], ["N", 0.3333, 0.1667, 0.5461], ["N", 0.5, 0.5, 0.5461], ["N", 0.6667, 0.8333, 0.5461], ["N", 0.5, 0.0, 0.5461], ["N", 0.6667, 0.3333, 0.5461], ["N", 0.8333, 0.6667, 0.5461], ["N", 0.8333, 0.1667, 0.5461], ["Ga", 0.0, 0.5, 0.5031], ["Ga", 0.1667, 0.8333, 0.5031], ["Ga", 0.0, 0.0, 0.5031], ["Ga", 0.1667, 0.3333, 0.5031], ["Ga", 0.3333, 0.6667, 0.5031], ["Ga", 0.3333, 0.1667, 0.5031], ["Ga", 0.5, 0.5, 0.5031], ["Ga", 0.6667, 0.8333, 0.5031], ["Ga", 0.5, 0.0, 0.5031], ["Ga", 0.6667, 0.3333, 0.5031], ["Ga", 0.8333, 0.6667, 0.5031], ["Ga", 0.8333, 0.1667, 0.5031], ["N", 0.1667, 0.6667, 0.489], ["N", 0.3333, 1.0, 0.489], ["N", 0.1667, 0.1667, 0.489], ["N", 0.3333, 0.5, 0.489], ["N", 0.5, 0.8333, 0.489], ["N", 0.5, 0.3333, 0.489], ["N", 0.6667, 0.6667, 0.489], ["N", 0.8333, 1.0, 0.489], ["N", 0.6667, 0.1667, 0.489], ["N", 0.8333, 0.5, 0.489], ["N", 0.0, 0.8333, 0.489], ["N", 1.0, 0.3333, 0.489], ["Ga", 0.1667, 0.6667, 0.4459], ["Ga", 0.3333, 1.0, 0.4459], ["Ga", 0.1667, 0.1667, 0.4459], ["Ga", 0.3333, 0.5, 0.4459], ["Ga", 0.5, 0.8333, 0.4459], ["Ga", 0.5, 0.3333, 0.4459], ["Ga", 0.6667, 0.6667, 0.4459], ["Ga", 0.8333, 1.0, 0.4459], ["Ga", 0.6667, 0.1667, 0.4459], ["Ga", 0.8333, 0.5, 0.4459], ["Ga", 0.0, 0.8333, 0.4459], ["Ga", 1.0, 0.3333, 0.4459], ["N", 0.0, 0.5, 0.4318], ["N", 0.1667, 0.8333, 0.4318], ["N", 0.0, 0.0, 0.4318], ["N", 0.1667, 0.3333, 0.4318], ["N", 0.3333, 0.6667, 0.4318], ["N", 0.3333, 0.1667, 0.4318], ["N", 0.5, 0.5, 0.4318], ["N", 0.6667, 0.8333, 0.4318], ["N", 0.5, 0.0, 0.4318], ["N", 0.6667, 0.3333, 0.4318], ["N", 0.8333, 0.6667, 0.4318], ["N", 0.8333, 0.1667, 0.4318], ["Ga", 0.0, 0.5, 0.3888], ["Ga", 0.1667, 0.8333, 0.3888], ["Ga", 0.0, 0.0, 0.3888], ["Ga", 0.1667, 0.3333, 0.3888], ["Ga", 0.3333, 0.6667, 0.3888], ["Ga", 0.3333, 0.1667, 0.3888], ["Ga", 0.5, 0.5, 0.3888], ["Ga", 0.6667, 0.8333, 0.3888], ["Ga", 0.5, 0.0, 0.3888], ["Ga", 0.6667, 0.3333, 0.3888], ["Ga", 0.8333, 0.6667, 0.3888], ["Ga", 0.8333, 0.1667, 0.3888], ["N", 0.1667, 0.6667, 0.3747], ["N", 0.3333, 1.0, 0.3747], ["N", 0.1667, 0.1667, 0.3747], ["N", 0.3333, 0.5, 0.3747], ["N", 0.5, 0.8333, 0.3747], ["N", 0.5, 0.3333, 0.3747], ["N", 0.6667, 0.6667, 0.3747], ["N", 0.8333, 1.0, 0.3747], ["N", 0.6667, 0.1667, 0.3747], ["N", 0.8333, 0.5, 0.3747], ["N", 0.0, 0.8333, 0.3747], ["N", 1.0, 0.3333, 0.3747], ["H", 0.3333, 1.0, 0.3523], ["H", 0.1667, 0.1667, 0.3523], ["H", 0.3333, 0.5, 0.3523], ["H", 0.5, 0.8333, 0.3523], ["H", 0.6667, 0.6667, 0.3523], ["H", 0.6667, 0.1667, 0.3523], ["H", 0.8333, 0.5, 0.3523], ["H", 0.0, 0.8333, 0.3523], ["H", 1.0, 0.3333, 0.3523], ["Ga", 0.0016, 0.5018, 0.0003], ["Ga", 0.1721, 0.832, 0.0], ["Ga", 0.0032, 0.9985, 0.9991], ["Ga", 0.1712, 0.3323, 0.9994], ["Ga", 0.338, 0.6645, 0.0028], ["Ga", 0.3357, 0.1636, 0.0008], ["Ga", 0.5019, 0.4965, 0.0022], ["Ga", 0.6737, 0.828, 0.9983], ["Ga", 0.5081, 0.9984, 0.0002], ["Ga", 0.6672, 0.3304, 0.0007], ["Ga", 0.8328, 0.6626, 0.0013], ["Ga", 0.8438, 0.1622, 0.9982], ["N", 0.1685, 0.6664, 0.015], ["N", 0.3379, 0.9979, 0.0136], ["N", 0.1685, 0.165, 0.0141], ["N", 0.3334, 0.4953, 0.0153], ["N", 0.5081, 0.8318, 0.0138], ["N", 0.501, 0.3279, 0.0152], ["N", 0.6675, 0.6626, 0.0152], ["N", 0.8368, 0.9951, 0.0142], ["N", 0.6776, 0.1674, 0.0134], ["N", 0.8344, 0.4968, 0.0145], ["N", 0.0039, 0.8315, 0.013], ["N", 0.0056, 0.3357, 0.0126], ["Ga", 0.1665, 0.6668, 0.0575], ["Ga", 0.3341, 0.9998, 0.057], ["Ga", 0.1666, 0.1665, 0.057], ["Ga", 0.3327, 0.4987, 0.0577], ["Ga", 0.5021, 0.8336, 0.0569], ["Ga", 0.5002, 0.3325, 0.0576], ["Ga", 0.6667, 0.6669, 0.0575], ["Ga", 0.8335, 0.9992, 0.0567], ["Ga", 0.669, 0.1671, 0.0566], ["Ga", 0.8334, 0.4994, 0.0573], ["Ga", 0.0007, 0.8337, 0.0567], ["Ga", 0.0007, 0.3335, 0.0564], ["N", 0.0, 0.5, 0.0712], ["N", 0.1667, 0.8333, 0.0712], ["N", 0.0, 0.0, 0.0712], ["N", 0.1667, 0.3333, 0.0712], ["N", 0.3333, 0.6667, 0.0712], ["N", 0.3333, 0.1667, 0.0712], ["N", 0.5, 0.5, 0.0712], ["N", 0.6667, 0.8333, 0.0712], ["N", 0.5, 0.0, 0.0712], ["N", 0.6667, 0.3333, 0.0712], ["N", 0.8333, 0.6667, 0.0712], ["N", 0.8333, 0.1667, 0.0712], ["Ga", 0.0, 0.5, 0.1143], ["Ga", 0.1667, 0.8333, 0.1143], ["Ga", 0.0, 0.0, 0.1143], ["Ga", 0.1667, 0.3333, 0.1143], ["Ga", 0.3333, 0.6667, 0.1143], ["Ga", 0.3333, 0.1667, 0.1143], ["Ga", 0.5, 0.5, 0.1143], ["Ga", 0.6667, 0.8333, 0.1143], ["Ga", 0.5, 0.0, 0.1143], ["Ga", 0.6667, 0.3333, 0.1143], ["Ga", 0.8333, 0.6667, 0.1143], ["Ga", 0.8333, 0.1667, 0.1143], ["N", 0.1667, 0.6667, 0.1284], ["N", 0.3333, 1.0, 0.1284], ["N", 0.1667, 0.1667, 0.1284], ["N", 0.3333, 0.5, 0.1284], ["N", 0.5, 0.8333, 0.1284], ["N", 0.5, 0.3333, 0.1284], ["N", 0.6667, 0.6667, 0.1284], ["N", 0.8333, 1.0, 0.1284], ["N", 0.6667, 0.1667, 0.1284], ["N", 0.8333, 0.5, 0.1284], ["N", 0.0, 0.8333, 0.1284], ["N", 1.0, 0.3333, 0.1284], ["Ga", 0.1667, 0.6667, 0.1714], ["Ga", 0.3333, 1.0, 0.1714], ["Ga", 0.1667, 0.1667, 0.1714], ["Ga", 0.3333, 0.5, 0.1714], ["Ga", 0.5, 0.8333, 0.1714], ["Ga", 0.5, 0.3333, 0.1714], ["Ga", 0.6667, 0.6667, 0.1714], ["Ga", 0.8333, 1.0, 0.1714], ["Ga", 0.6667, 0.1667, 0.1714], ["Ga", 0.8333, 0.5, 0.1714], ["Ga", 0.0, 0.8333, 0.1714], ["Ga", 1.0, 0.3333, 0.1714], ["N", 0.0, 0.5, 0.1855], ["N", 0.1667, 0.8333, 0.1855], ["N", 0.0, 0.0, 0.1855], ["N", 0.1667, 0.3333, 0.1855], ["N", 0.3333, 0.6667, 0.1855], ["N", 0.3333, 0.1667, 0.1855], ["N", 0.5, 0.5, 0.1855], ["N", 0.6667, 0.8333, 0.1855], ["N", 0.5, 0.0, 0.1855], ["N", 0.6667, 0.3333, 0.1855], ["N", 0.8333, 0.6667, 0.1855], ["N", 0.8333, 0.1667, 0.1855], ["Ga", 0.0, 0.5, 0.2286], ["Ga", 0.1667, 0.8333, 0.2286], ["Ga", 0.0, 0.0, 0.2286], ["Ga", 0.1667, 0.3333, 0.2286], ["Ga", 0.3333, 0.6667, 0.2286], ["Ga", 0.3333, 0.1667, 0.2286], ["Ga", 0.5, 0.5, 0.2286], ["Ga", 0.6667, 0.8333, 0.2286], ["Ga", 0.5, 0.0, 0.2286], ["Ga", 0.6667, 0.3333, 0.2286], ["Ga", 0.8333, 0.6667, 0.2286], ["Ga", 0.8333, 0.1667, 0.2286], ["N", 0.1667, 0.6667, 0.2427], ["N", 0.3333, 1.0, 0.2427], ["N", 0.1667, 0.1667, 0.2427], ["N", 0.3333, 0.5, 0.2427], ["N", 0.5, 0.8333, 0.2427], ["N", 0.5, 0.3333, 0.2427], ["N", 0.6667, 0.6667, 0.2427], ["N", 0.8333, 1.0, 0.2427], ["N", 0.6667, 0.1667, 0.2427], ["N", 0.8333, 0.5, 0.2427], ["N", 0.0, 0.8333, 0.2427], ["N", 1.0, 0.3333, 0.2427], ["H", 0.3333, 1.0, 0.2651], ["H", 0.1667, 0.1667, 0.2651], ["H", 0.3333, 0.5, 0.2651], ["H", 0.5, 0.8333, 0.2651], ["H", 0.6667, 0.6667, 0.2651], ["H", 0.6667, 0.1667, 0.2651], ["H", 0.8333, 0.5, 0.2651], ["H", 0.0, 0.8333, 0.2651], ["H", 1.0, 0.3333, 0.2651], ["O", 0.1197, 0.6197, 0.8122], ["Zr", 0.2234, 0.536, 0.8315], ["O", 0.1248, 0.1096, 0.909], ["Zr", 0.3334, 0.9205, 0.867], ["O", 0.1975, 0.6165, 0.9113], ["O", 0.5792, 0.194, 0.7081], ["O", 0.476, 0.1258, 0.8569], ["O", 0.7835, 0.1204, 0.6574], ["O", 0.4039, 0.3579, 0.9088], ["O", 0.6988, 0.8231, 0.8047], ["Ge", 0.6906, 0.3771, 0.7111], ["O", 0.5363, 0.023, 0.961], ["O", 0.5312, 0.7119, 0.902], ["O", 0.1513, 0.2807, 0.755], ["O", 0.8858, 0.4938, 0.8878], ["O", 0.3885, 0.2627, 0.7534], ["Zr", 0.0742, 0.8205, 0.7338], ["O", 0.0196, 0.4849, 0.6571], ["O", 0.5158, 0.5423, 0.6578], ["O", 0.1188, 0.4666, 0.7183], ["O", 0.4432, 0.8741, 0.8974], ["Ge", 0.546, 0.6665, 0.7963], ["Zr", 0.662, 0.9204, 0.8883], ["O", 0.0082, 0.5471, 0.9593], ["Ge", 0.1822, 0.6617, 0.9471], ["O", 0.9671, 0.7957, 0.9189], ["Zr", 0.806, 0.4912, 0.9313], ["Ge", 0.1877, 0.7916, 0.8007], ["Zr", 0.6078, 0.1657, 0.9315], ["Ge", 0.4443, 0.2443, 0.886], ["O", 0.1961, 0.8003, 0.7631], ["O", 0.7031, 0.7563, 0.7068], ["Ge", 0.3566, 0.6802, 0.8911], ["O", 0.2802, 0.7129, 0.8586], ["Ge", 0.8297, 0.0559, 0.7665], ["O", 0.0088, 0.2376, 0.9055], ["Ge", 0.7635, 0.978, 0.827], ["O", 0.6777, 0.3858, 0.7507], ["O", 0.6516, 0.5143, 0.7063], ["O", 0.8153, 0.6451, 0.961], ["O", 0.3868, 0.0866, 0.909], ["O", 0.8841, 0.2309, 0.7547], ["Zr", 0.8409, 0.9842, 0.6919], ["Zr", 0.1718, 0.971, 0.9266], ["O", 0.6288, 0.3286, 0.9009], ["O", 0.3799, 0.6437, 0.8008], ["O", 0.056, 0.3745, 0.8592], ["O", 0.8633, 0.0901, 0.8583], ["Ge", 0.0318, 0.2976, 0.732], ["O", 0.0008, 0.064, 0.6563], ["O", 0.528, 0.5384, 0.8225], ["O", 0.5298, 0.0845, 0.7655], ["O", 0.2628, 0.9634, 0.7089], ["O", 0.3316, 0.1676, 0.9592], ["Ge", 0.7054, 0.6461, 0.7356], ["Ge", 0.3579, 0.3322, 0.9455], ["O", 0.7483, 0.1015, 0.8032], ["Ge", 0.0266, 0.5166, 0.6937], ["O", 0.035, 0.0064, 0.9583], ["O", 0.8625, 0.418, 0.7095], ["O", 0.0238, 0.9948, 0.8469], ["Ge", 0.0717, 0.9978, 0.8049], ["Ge", 0.5287, 0.2449, 0.7642], ["O", 0.2623, 0.1393, 0.6562], ["O", 0.008, 0.9081, 0.6969], ["O", 0.7897, 0.6175, 0.8543], ["Ge", 0.7375, 0.4398, 0.863], ["O", 0.8308, 0.9065, 0.9073], ["Zr", 0.3195, 0.8229, 0.6851], ["O", 0.6894, 0.0476, 0.7059], ["Ge", 0.1748, 0.9893, 0.6795], ["Ge", 0.6771, 0.6618, 0.6718], ["O", 0.9316, 0.0376, 0.7979], ["Ge", 0.7942, 0.766, 0.9351], ["Zr", 0.5755, 0.1082, 0.8199], ["O", 0.9987, 0.2063, 0.6978], ["O", 0.5343, 0.2621, 0.8031], ["O", 0.1513, 0.8873, 0.883], ["O", 0.2181, 0.1777, 0.7052], ["O", 0.2435, 0.1318, 0.8053], ["O", 0.1851, 0.3063, 0.9563], ["O", 0.8745, 0.6988, 0.7459], ["O", 0.315, 0.6489, 0.9634], ["O", 0.7478, 0.3, 0.8466], ["O", 0.828, 0.3206, 0.9285], ["Ge", 0.5687, 0.9913, 0.7367], ["O", 0.1866, 0.8639, 0.6561], ["O", 0.7215, 0.8029, 0.8596], ["Zr", 0.3814, 0.3125, 0.8237], ["O", 0.6562, 0.3399, 0.9599], ["O", 0.6993, 0.1087, 0.9001], ["O", 0.4802, 0.4809, 0.9627], ["O", 0.8866, 0.0009, 0.7354], ["O", 0.3311, 0.6962, 0.6581], ["O", 0.0525, 0.8313, 0.8101], ["Zr", 0.8783, 0.2954, 0.8852], ["Zr", 0.9196, 0.8197, 0.8744], ["O", 0.6006, 0.9548, 0.8459], ["O", 0.2108, 0.3678, 0.6549], ["O", 0.2945, 0.2135, 0.8628], ["O", 0.3447, 0.9227, 0.8196], ["O", 0.1114, 0.6939, 0.7036], ["O", 0.4896, 0.0026, 0.6597], ["O", 0.1128, 0.0014, 0.7596], ["O", 0.6781, 0.3061, 0.66], ["O", 0.6498, 0.9312, 0.7604], ["O", 0.5477, 0.3924, 0.8589], ["Ge", 0.0265, 0.1526, 0.9381], ["O", 0.7127, 0.6186, 0.9087], ["Zr", 0.5789, 0.5992, 0.8703], ["Zr", 0.0948, 0.2046, 0.8652], ["Ge", 0.2119, 0.1692, 0.7442], ["O", 0.7067, 0.8208, 0.959], ["O", 0.8169, 0.6479, 0.6578], ["O", 0.5783, 0.6097, 0.7621], ["O", 0.3637, 0.5466, 0.8675], ["Ge", 0.1422, 0.2181, 0.6744], ["O", 0.4282, 0.851, 0.7213], ["Ge", 0.6486, 0.1415, 0.6754], ["O", 0.2157, 0.34, 0.8267], ["O", 0.8958, 0.1504, 0.9604], ["O", 0.1951, 0.8286, 0.9572], ["O", 0.7167, 0.835, 0.6569]]}, "structure_after_r2scan": {"lattice_angstrom": [[9.567, 5.524, 0.0], [-9.567, 5.524, 0.0], [0.0, 0.0, 45.446]], "sites_fractional": [["Ga", 0.9978, 0.4996, 0.6181], ["Ga", 0.1635, 0.8356, 0.6156], ["Ga", 0.9967, 0.0091, 0.6161], ["Ga", 0.1675, 0.3403, 0.6155], ["Ga", 0.3303, 0.6674, 0.6181], ["Ga", 0.3243, 0.1649, 0.617], ["Ga", 0.4969, 0.5048, 0.6179], ["Ga", 0.6685, 0.8355, 0.6165], ["Ga", 0.4956, 0.9994, 0.6174], ["Ga", 0.6656, 0.3325, 0.6187], ["Ga", 0.8297, 0.666, 0.6178], ["Ga", 0.8263, 0.1642, 0.6183], ["N", 0.1627, 0.6678, 0.6033], ["N", 0.3318, 0.0027, 0.6029], ["N", 0.1641, 0.171, 0.6016], ["N", 0.3334, 0.506, 0.6024], ["N", 0.4996, 0.8348, 0.6041], ["N", 0.4959, 0.3337, 0.6055], ["N", 0.6655, 0.6678, 0.6023], ["N", 0.83, 0.0027, 0.6022], ["N", 0.6615, 0.1653, 0.603], ["N", 0.8315, 0.5, 0.6039], ["N", 0.9961, 0.8381, 0.6043], ["N", 0.9944, 0.3311, 0.6038], ["Ga", 0.1661, 0.6662, 0.5605], ["Ga", 0.3339, 0.0009, 0.5601], ["Ga", 0.1664, 0.1673, 0.5595], ["Ga", 0.334, 0.5014, 0.56], ["Ga", 0.5001, 0.8335, 0.5608], ["Ga", 0.4998, 0.3337, 0.5613], ["Ga", 0.6666, 0.6668, 0.5602], ["Ga", 0.8327, 0.0006, 0.5599], ["Ga", 0.6662, 0.1665, 0.5605], ["Ga", 0.8332, 0.4998, 0.5609], ["Ga", 0.9988, 0.8338, 0.5606], ["Ga", 0.9986, 0.3325, 0.5607], ["N", 0.0, 0.5, 0.5461], ["N", 0.1667, 0.8333, 0.5461], ["N", 0.0, 0.0, 0.5461], ["N", 0.1667, 0.3333, 0.5461], ["N", 0.3333, 0.6667, 0.5461], ["N", 0.3333, 0.1667, 0.5461], ["N", 0.5, 0.5, 0.5461], ["N", 0.6667, 0.8333, 0.5461], ["N", 0.5, 0.0, 0.5461], ["N", 0.6667, 0.3333, 0.5461], ["N", 0.8333, 0.6667, 0.5461], ["N", 0.8333, 0.1667, 0.5461], ["Ga", 0.0, 0.5, 0.5031], ["Ga", 0.1667, 0.8333, 0.5031], ["Ga", 0.0, 0.0, 0.5031], ["Ga", 0.1667, 0.3333, 0.5031], ["Ga", 0.3333, 0.6667, 0.5031], ["Ga", 0.3333, 0.1667, 0.5031], ["Ga", 0.5, 0.5, 0.5031], ["Ga", 0.6667, 0.8333, 0.5031], ["Ga", 0.5, 0.0, 0.5031], ["Ga", 0.6667, 0.3333, 0.5031], ["Ga", 0.8333, 0.6667, 0.5031], ["Ga", 0.8333, 0.1667, 0.5031], ["N", 0.1667, 0.6667, 0.489], ["N", 0.3333, 1.0, 0.489], ["N", 0.1667, 0.1667, 0.489], ["N", 0.3333, 0.5, 0.489], ["N", 0.5, 0.8333, 0.489], ["N", 0.5, 0.3333, 0.489], ["N", 0.6667, 0.6667, 0.489], ["N", 0.8333, 1.0, 0.489], ["N", 0.6667, 0.1667, 0.489], ["N", 0.8333, 0.5, 0.489], ["N", 0.0, 0.8333, 0.489], ["N", 1.0, 0.3333, 0.489], ["Ga", 0.1667, 0.6667, 0.4459], ["Ga", 0.3333, 1.0, 0.4459], ["Ga", 0.1667, 0.1667, 0.4459], ["Ga", 0.3333, 0.5, 0.4459], ["Ga", 0.5, 0.8333, 0.4459], ["Ga", 0.5, 0.3333, 0.4459], ["Ga", 0.6667, 0.6667, 0.4459], ["Ga", 0.8333, 1.0, 0.4459], ["Ga", 0.6667, 0.1667, 0.4459], ["Ga", 0.8333, 0.5, 0.4459], ["Ga", 0.0, 0.8333, 0.4459], ["Ga", 1.0, 0.3333, 0.4459], ["N", 0.0, 0.5, 0.4318], ["N", 0.1667, 0.8333, 0.4318], ["N", 0.0, 0.0, 0.4318], ["N", 0.1667, 0.3333, 0.4318], ["N", 0.3333, 0.6667, 0.4318], ["N", 0.3333, 0.1667, 0.4318], ["N", 0.5, 0.5, 0.4318], ["N", 0.6667, 0.8333, 0.4318], ["N", 0.5, 0.0, 0.4318], ["N", 0.6667, 0.3333, 0.4318], ["N", 0.8333, 0.6667, 0.4318], ["N", 0.8333, 0.1667, 0.4318], ["Ga", 0.0, 0.5, 0.3888], ["Ga", 0.1667, 0.8333, 0.3888], ["Ga", 0.0, 0.0, 0.3888], ["Ga", 0.1667, 0.3333, 0.3888], ["Ga", 0.3333, 0.6667, 0.3888], ["Ga", 0.3333, 0.1667, 0.3888], ["Ga", 0.5, 0.5, 0.3888], ["Ga", 0.6667, 0.8333, 0.3888], ["Ga", 0.5, 0.0, 0.3888], ["Ga", 0.6667, 0.3333, 0.3888], ["Ga", 0.8333, 0.6667, 0.3888], ["Ga", 0.8333, 0.1667, 0.3888], ["N", 0.1667, 0.6667, 0.3747], ["N", 0.3333, 1.0, 0.3747], ["N", 0.1667, 0.1667, 0.3747], ["N", 0.3333, 0.5, 0.3747], ["N", 0.5, 0.8333, 0.3747], ["N", 0.5, 0.3333, 0.3747], ["N", 0.6667, 0.6667, 0.3747], ["N", 0.8333, 1.0, 0.3747], ["N", 0.6667, 0.1667, 0.3747], ["N", 0.8333, 0.5, 0.3747], ["N", 0.0, 0.8333, 0.3747], ["N", 1.0, 0.3333, 0.3747], ["H", 0.3333, 1.0, 0.3523], ["H", 0.1667, 0.1667, 0.3523], ["H", 0.3333, 0.5, 0.3523], ["H", 0.5, 0.8333, 0.3523], ["H", 0.6667, 0.6667, 0.3523], ["H", 0.6667, 0.1667, 0.3523], ["H", 0.8333, 0.5, 0.3523], ["H", 0.0, 0.8333, 0.3523], ["H", 1.0, 0.3333, 0.3523], ["Ga", 0.001, 0.5022, 0.0005], ["Ga", 0.1716, 0.8327, 0.0001], ["Ga", 0.0026, 0.9986, 0.9994], ["Ga", 0.1706, 0.3326, 0.9994], ["Ga", 0.3377, 0.665, 0.0027], ["Ga", 0.3348, 0.1645, 0.0009], ["Ga", 0.5014, 0.4975, 0.0019], ["Ga", 0.673, 0.8287, 0.9983], ["Ga", 0.5074, 0.9987, 0.0001], ["Ga", 0.6658, 0.3307, 0.0006], ["Ga", 0.8322, 0.6636, 0.0013], ["Ga", 0.8429, 0.1622, 0.9983], ["N", 0.1681, 0.6671, 0.0149], ["N", 0.3376, 0.9986, 0.0136], ["N", 0.1679, 0.1657, 0.0143], ["N", 0.333, 0.4959, 0.0152], ["N", 0.5075, 0.8323, 0.0137], ["N", 0.5004, 0.329, 0.0152], ["N", 0.667, 0.6631, 0.0151], ["N", 0.8363, 0.9952, 0.0143], ["N", 0.6767, 0.1679, 0.0133], ["N", 0.8336, 0.4972, 0.0143], ["N", 0.0036, 0.8317, 0.0131], ["N", 0.0052, 0.3362, 0.0126], ["Ga", 0.1665, 0.6669, 0.0575], ["Ga", 0.334, 0.9999, 0.057], ["Ga", 0.1665, 0.1667, 0.0571], ["Ga", 0.3327, 0.4987, 0.0576], ["Ga", 0.5022, 0.8338, 0.0569], ["Ga", 0.5001, 0.3328, 0.0576], ["Ga", 0.6665, 0.6669, 0.0575], ["Ga", 0.8334, 0.9991, 0.0568], ["Ga", 0.6688, 0.1672, 0.0565], ["Ga", 0.8331, 0.4995, 0.0573], ["Ga", 0.0006, 0.8337, 0.0568], ["Ga", 0.0007, 0.3335, 0.0565], ["N", 0.0, 0.5, 0.0712], ["N", 0.1667, 0.8333, 0.0712], ["N", 0.0, 0.0, 0.0712], ["N", 0.1667, 0.3333, 0.0712], ["N", 0.3333, 0.6667, 0.0712], ["N", 0.3333, 0.1667, 0.0712], ["N", 0.5, 0.5, 0.0712], ["N", 0.6667, 0.8333, 0.0712], ["N", 0.5, 0.0, 0.0712], ["N", 0.6667, 0.3333, 0.0712], ["N", 0.8333, 0.6667, 0.0712], ["N", 0.8333, 0.1667, 0.0712], ["Ga", 0.0, 0.5, 0.1143], ["Ga", 0.1667, 0.8333, 0.1143], ["Ga", 0.0, 0.0, 0.1143], ["Ga", 0.1667, 0.3333, 0.1143], ["Ga", 0.3333, 0.6667, 0.1143], ["Ga", 0.3333, 0.1667, 0.1143], ["Ga", 0.5, 0.5, 0.1143], ["Ga", 0.6667, 0.8333, 0.1143], ["Ga", 0.5, 0.0, 0.1143], ["Ga", 0.6667, 0.3333, 0.1143], ["Ga", 0.8333, 0.6667, 0.1143], ["Ga", 0.8333, 0.1667, 0.1143], ["N", 0.1667, 0.6667, 0.1284], ["N", 0.3333, 1.0, 0.1284], ["N", 0.1667, 0.1667, 0.1284], ["N", 0.3333, 0.5, 0.1284], ["N", 0.5, 0.8333, 0.1284], ["N", 0.5, 0.3333, 0.1284], ["N", 0.6667, 0.6667, 0.1284], ["N", 0.8333, 1.0, 0.1284], ["N", 0.6667, 0.1667, 0.1284], ["N", 0.8333, 0.5, 0.1284], ["N", 0.0, 0.8333, 0.1284], ["N", 1.0, 0.3333, 0.1284], ["Ga", 0.1667, 0.6667, 0.1714], ["Ga", 0.3333, 1.0, 0.1714], ["Ga", 0.1667, 0.1667, 0.1714], ["Ga", 0.3333, 0.5, 0.1714], ["Ga", 0.5, 0.8333, 0.1714], ["Ga", 0.5, 0.3333, 0.1714], ["Ga", 0.6667, 0.6667, 0.1714], ["Ga", 0.8333, 1.0, 0.1714], ["Ga", 0.6667, 0.1667, 0.1714], ["Ga", 0.8333, 0.5, 0.1714], ["Ga", 0.0, 0.8333, 0.1714], ["Ga", 1.0, 0.3333, 0.1714], ["N", 0.0, 0.5, 0.1855], ["N", 0.1667, 0.8333, 0.1855], ["N", 0.0, 0.0, 0.1855], ["N", 0.1667, 0.3333, 0.1855], ["N", 0.3333, 0.6667, 0.1855], ["N", 0.3333, 0.1667, 0.1855], ["N", 0.5, 0.5, 0.1855], ["N", 0.6667, 0.8333, 0.1855], ["N", 0.5, 0.0, 0.1855], ["N", 0.6667, 0.3333, 0.1855], ["N", 0.8333, 0.6667, 0.1855], ["N", 0.8333, 0.1667, 0.1855], ["Ga", 0.0, 0.5, 0.2286], ["Ga", 0.1667, 0.8333, 0.2286], ["Ga", 0.0, 0.0, 0.2286], ["Ga", 0.1667, 0.3333, 0.2286], ["Ga", 0.3333, 0.6667, 0.2286], ["Ga", 0.3333, 0.1667, 0.2286], ["Ga", 0.5, 0.5, 0.2286], ["Ga", 0.6667, 0.8333, 0.2286], ["Ga", 0.5, 0.0, 0.2286], ["Ga", 0.6667, 0.3333, 0.2286], ["Ga", 0.8333, 0.6667, 0.2286], ["Ga", 0.8333, 0.1667, 0.2286], ["N", 0.1667, 0.6667, 0.2427], ["N", 0.3333, 1.0, 0.2427], ["N", 0.1667, 0.1667, 0.2427], ["N", 0.3333, 0.5, 0.2427], ["N", 0.5, 0.8333, 0.2427], ["N", 0.5, 0.3333, 0.2427], ["N", 0.6667, 0.6667, 0.2427], ["N", 0.8333, 1.0, 0.2427], ["N", 0.6667, 0.1667, 0.2427], ["N", 0.8333, 0.5, 0.2427], ["N", 0.0, 0.8333, 0.2427], ["N", 1.0, 0.3333, 0.2427], ["H", 0.3333, 1.0, 0.2651], ["H", 0.1667, 0.1667, 0.2651], ["H", 0.3333, 0.5, 0.2651], ["H", 0.5, 0.8333, 0.2651], ["H", 0.6667, 0.6667, 0.2651], ["H", 0.6667, 0.1667, 0.2651], ["H", 0.8333, 0.5, 0.2651], ["H", 0.0, 0.8333, 0.2651], ["H", 1.0, 0.3333, 0.2651], ["O", 0.0845, 0.5922, 0.8141], ["Zr", 0.2052, 0.5241, 0.832], ["O", 0.1218, 0.1084, 0.9093], ["Zr", 0.3224, 0.9126, 0.8638], ["O", 0.1926, 0.6133, 0.9115], ["O", 0.5641, 0.199, 0.7061], ["O", 0.4735, 0.1213, 0.8571], ["O", 0.774, 0.1172, 0.6578], ["O", 0.3996, 0.3558, 0.9085], ["O", 0.6737, 0.8097, 0.8045], ["Ge", 0.6774, 0.3775, 0.7125], ["O", 0.5336, 0.0211, 0.9608], ["O", 0.5259, 0.7096, 0.9011], ["O", 0.1418, 0.275, 0.755], ["O", 0.8843, 0.4965, 0.8895], ["O", 0.3732, 0.2499, 0.7551], ["Zr", 0.0569, 0.8086, 0.7328], ["O", 0.0089, 0.4765, 0.6573], ["O", 0.5094, 0.5435, 0.6574], ["O", 0.1041, 0.4634, 0.7193], ["O", 0.4355, 0.8697, 0.896], ["Ge", 0.5236, 0.6537, 0.7957], ["Zr", 0.654, 0.9204, 0.8879], ["O", 0.0061, 0.5477, 0.9594], ["Ge", 0.1805, 0.6622, 0.947], ["O", 0.9623, 0.7975, 0.9189], ["Zr", 0.8052, 0.4916, 0.9325], ["Ge", 0.1413, 0.7608, 0.8017], ["Zr", 0.5986, 0.1642, 0.9317], ["Ge", 0.4381, 0.2412, 0.8856], ["O", 0.1556, 0.7692, 0.764], ["O", 0.6912, 0.7579, 0.7064], ["Ge", 0.3504, 0.6773, 0.8905], ["O", 0.2689, 0.7032, 0.8583], ["Ge", 0.8193, 0.0498, 0.7659], ["O", 0.0011, 0.2307, 0.906], ["Ge", 0.7474, 0.9633, 0.8268], ["O", 0.6608, 0.3757, 0.7517], ["O", 0.6395, 0.5143, 0.7069], ["O", 0.8122, 0.6453, 0.9611], ["O", 0.3872, 0.0914, 0.91], ["O", 0.8753, 0.2271, 0.7553], ["Zr", 0.8312, 0.9867, 0.6907], ["Zr", 0.169, 0.9686, 0.9261], ["O", 0.6286, 0.3315, 0.9001], ["O", 0.3563, 0.627, 0.8006], ["O", 0.0461, 0.3676, 0.8603], ["O", 0.8499, 0.0838, 0.8576], ["Ge", 0.0221, 0.2935, 0.7324], ["O", 0.9914, 0.0663, 0.6557], ["O", 0.5118, 0.5276, 0.8218], ["O", 0.5126, 0.0685, 0.7627], ["O", 0.2518, 0.9552, 0.7096], ["O", 0.3309, 0.1687, 0.9594], ["Ge", 0.6887, 0.6475, 0.7355], ["Ge", 0.3561, 0.3319, 0.9454], ["O", 0.7417, 0.094, 0.8027], ["Ge", 0.0129, 0.5099, 0.6937], ["O", 0.0332, 0.0059, 0.9586], ["O", 0.8486, 0.4181, 0.7097], ["O", 0.0145, 0.9895, 0.8483], ["Ge", 0.0552, 0.9844, 0.8027], ["Ge", 0.5132, 0.2267, 0.7635], ["O", 0.2525, 0.1346, 0.6563], ["O", 0.9986, 0.905, 0.6959], ["O", 0.7808, 0.6152, 0.8547], ["Ge", 0.7315, 0.4436, 0.8661], ["O", 0.8211, 0.9024, 0.9067], ["Zr", 0.3103, 0.816, 0.6844], ["O", 0.6757, 0.0467, 0.7059], ["Ge", 0.1681, 0.9852, 0.6798], ["Ge", 0.6699, 0.6626, 0.6717], ["O", 0.9131, 0.0194, 0.7977], ["Ge", 0.7879, 0.7645, 0.9348], ["Zr", 0.6093, 0.1433, 0.8241], ["O", 0.9927, 0.2076, 0.6976], ["O", 0.5223, 0.2462, 0.8027], ["O", 0.1482, 0.885, 0.8836], ["O", 0.2088, 0.171, 0.7054], ["O", 0.2246, 0.1209, 0.8059], ["O", 0.1834, 0.3065, 0.9563], ["O", 0.8571, 0.6979, 0.7457], ["O", 0.3139, 0.6507, 0.9633], ["O", 0.753, 0.3131, 0.8473], ["O", 0.8233, 0.318, 0.93], ["Ge", 0.5544, 0.9748, 0.7363], ["O", 0.1803, 0.8613, 0.6559], ["O", 0.7123, 0.8021, 0.8585], ["Zr", 0.3686, 0.3003, 0.8232], ["O", 0.6499, 0.339, 0.9599], ["O", 0.6906, 0.1094, 0.8997], ["O", 0.478, 0.4817, 0.9623], ["O", 0.8823, 0.0037, 0.7346], ["O", 0.3234, 0.692, 0.6574], ["O", 0.0119, 0.8112, 0.8098], ["Zr", 0.8765, 0.2958, 0.8873], ["Zr", 0.9132, 0.8174, 0.8744], ["O", 0.5888, 0.9537, 0.8453], ["O", 0.208, 0.3656, 0.6551], ["O", 0.2877, 0.2034, 0.8626], ["O", 0.2877, 0.8933, 0.8206], ["O", 0.0987, 0.6883, 0.7024], ["O", 0.481, 0.9994, 0.6596], ["O", 0.0994, 0.9913, 0.7597], ["O", 0.6729, 0.3034, 0.6582], ["O", 0.6418, 0.9203, 0.7593], ["O", 0.5405, 0.3882, 0.8585], ["Ge", 0.0247, 0.1509, 0.9387], ["O", 0.7071, 0.6171, 0.9086], ["Zr", 0.5689, 0.5962, 0.8693], ["Zr", 0.0854, 0.1943, 0.8654], ["Ge", 0.1985, 0.1605, 0.7442], ["O", 0.7018, 0.8195, 0.9589], ["O", 0.8094, 0.6479, 0.658], ["O", 0.5563, 0.6019, 0.761], ["O", 0.3553, 0.5407, 0.8675], ["Ge", 0.1354, 0.215, 0.6744], ["O", 0.4152, 0.8333, 0.7208], ["Ge", 0.6382, 0.1426, 0.6753], ["O", 0.2029, 0.3284, 0.8282], ["O", 0.8932, 0.149, 0.9605], ["O", 0.192, 0.8286, 0.9571], ["O", 0.7108, 0.8359, 0.6565]]}, "definitions": "The barrier for holes is the channel's valence edge less the insulator's, and that for electrons is the insulator's conduction edge less the channel's. By our own rule, the glass's valence edge passes over one filled level for every 20 anions, which in oxides usually puts it 0.2 to 0.7 eV under the highest, and with nitrogen can put it further. Its conduction edge passes over up to as many empty levels that are spread over fewer than ten atoms.", "run_times": ["r²SCAN and HSE06 on the channel's crystal (4 atoms): 11 s on 16 vCPUs (Intel Xeon).", "melt, quench and vibrations of the glass with PET-MAD, 6 runs (105 atoms): 1,312 to 3,438 s each on 4 vCPUs (AMD EPYC, Intel Xeon).", "r²SCAN relaxation of the glass in the DFT code, 6 runs (105 atoms): 125 to 722 s each on 16 vCPUs (AMD EPYC, Intel Xeon).", "levels of the glass in the DFT code, once with HSE06 and twice with dielectric-dependent PBE0, 6 runs (105 atoms): 249 to 643 s each on 16 vCPUs (AMD EPYC, Intel Xeon).", "melt and quench of the insulator on the channel with PET-MAD, 10 runs (291 atoms): 781 to 3,903 s each on 16 vCPUs (AMD EPYC, Intel Xeon).", "r²SCAN relaxation of the stack in the DFT code, 10 runs (381 atoms): 329 to 921 s each on 16 vCPUs (AMD EPYC, Intel Xeon)."]}